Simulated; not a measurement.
{"formula": "In2O3", "crystal": "In2O3", "space_group": "Ia-3", "property": "how much a point defect lowers the lattice thermal conductivity", "of": {"defect": "Fe on In's site", "site": "8a (0, 0, 0)", "charge": 0, "unpaired_electrons": 5, "guest's_distance_from_that_site_in_r²SCAN_Å": 0.0, "masses_amu": {"Fe": 55.8, "In": 114.8}, "1e20_per_cm3_as_percent_of_the_atoms": 0.13}, "series": ["Defects on In's site in In2O3, at a charge of 0, as scatterers of heat", "Fe on In's site in In2O3, at each charge, as a scatterer of heat", "Fe on In's site in different crystals, at a charge of 0, as a scatterer of heat"], "method": {"programs": "VASP 6.6.1 for the forces, phono3py 4.13 for three-phonon scattering and the Boltzmann equation, FourPhonon 1.3 for four-phonon scattering, and our own scripts for the sum over the three lowest branches, isotope scattering (by Tamura's formula), relaxations, force constants and T-matrix", "steps": ["The defect's spin and starting structure were taken from a separate search of ours in VASP, among several structures.", "It was relaxed in r²SCAN in supercells of 80 and 160 sites, and from r²SCAN's structure in HSE06 and in PBEsol in 80, each at that method's own lattice constants, with its spin held. Its distances and stretching constants are given for the large supercell in r²SCAN, and for the small one in the other two. ", "In each of those, force constants were calculated for the guest and its first neighbours, and for any far-moved or spin-bearing atoms and their neighbours, by moves of ±0.02 Å, with symmetry used for equivalent atoms. In r²SCAN's small supercell that was done for the nearest 13 atoms, out to about the second neighbours, and every method takes the outer ones' part from there. HSE06 and PBEsol take the change from the small supercell to the large one from r²SCAN. Further out, to about 9 Å, the change in the force constants comes from the defect's strain and the pure crystal's third-order constants.", "Each phonon's rate of scattering is the T-matrix's, which holds to all orders for one defect in an endless crystal (after Mingo and others, 2010). It's averaged over the defect's orientations, multiplied by the concentration, and added to the phonon's other rates. A rate that is given for a frequency is a weighted mean over the phonons within about 12% of it, each scaled to it as the fourth power (or within about 20% and as the square, for the pure crystal's). So near a sharp resonance it can be far from the rate at that very frequency. Mass and bonds interfere, so their separate parts don't add up to the whole. A resonance here is a frequency at which one scattering channel's phase shift rises through an odd multiple of π/2, where that channel scatters as strongly as it can. It may be sharp or very broad, and is counted only if the shift goes on by at least 0.1π before it falls back. The shifts are found with the crystal's spectrum smoothed over about 0.2% of its highest frequency, so a resonance that needs a sharper feature of that spectrum, such as a flat band's edge, isn't counted. In 200 tests on coarser grids of frequencies and wavevectors, 96% gave the same result within 3%. In the others the lowest resonance moved by up to 60%, or was found on only one grid.", "The pure crystal was relaxed in each method, at 0 K and with no thermal expansion. HSE06's was relaxed in r²SCAN with the hybrid's change in the forces and stress added, as found in a supercell of 80 atoms.", "Its harmonic force constants come from moving each atom by ±0.02 Å, in r²SCAN in a supercell of 160 atoms. HSE06's and PBEsol's are those, plus the method's own difference from r²SCAN in 80 atoms. Each supercell has one k-point, away from Γ, and a cutoff of 420 eV. The dipoles' long-range part has VASP's Born charges in PBEsol, and the electronic permittivity in r²SCAN from our DFT code. It's multiplied by 1.06 in HSE06 and 0.88 in PBEsol, as fitted to their distant force constants.", "Its third- and fourth-order constants were fitted to the forces in small, randomly shaken supercells, in r²SCAN and in PBEsol. HSE06 has no fit of its own. It takes r²SCAN's, with the third order multiplied by 1.03, the ratio of the two methods' cubic forces in one shaken supercell.", "The conductivity is the lattice's alone, with three-phonon, four-phonon and natural isotope scattering, and is a mean over directions unless one is named. Relaxation times were summed over a mesh of 343 wavevectors, except in the three lowest branches, which our own script summed over 6,000 distinct ones that crowd towards Γ. There the three- and four-phonon rates are interpolated, with the three-phonon ones near Γ calculated on meshes two and four times as fine. For longer waves than were calculated, both are taken to fall as the square of the frequency. What the full solution of the Boltzmann equation adds to the relaxation times' result was taken from a mesh of 125 wavevectors, and the tunnelling between branches was added."], "known_error": "This method missed our pass mark against measurements at 300 K. For 11 impurities that give few free carriers, r²SCAN's added thermal resistivity is typically off by a factor of 1.6, either way, where the mark was 1.5. The worst three are off by 2.5 to 3, and the conductivity itself typically by 22%. Of 21 pairs of their samples that differ clearly, 15 are in the right order. A twelfth impurity gave no result. No oxide is in that check. The change in the force constants is cut off beyond the nearest atoms, in every method alike. Against r²SCAN's own forces for a frozen sound wave, on ten dopants, that put the bonds' part of the scattering off by about 10% in the middle of the acoustic band, and by a typical factor of 1.5 (2.7 at worst) at the lowest frequencies tested, either way. Against published calculations of 12 defects, r²SCAN's added resistivity is within 40% for nine. For three shallow dopants it's about two to four times smaller than theirs, which we haven't explained."}, "results": {"r²SCAN": {"mean_conductivity_at_300_K_W_per_m_K": {"pure": 12.9, "1e17 per cm³": 12.9, "1e18 per cm³": 12.9, "1e19 per cm³": 12.8, "1e20 per cm³": 12.5, "1e21 per cm³": 10.4}, "defects_per_cm3_that_lower_it_by": {"a tenth": 4e+20, "half": "over 1e21"}, "with_1e20_defects_per_cm3": {"fall_at_300_K_percent": 3.0, "added_thermal_resistivity_at_300_K_m_K_per_kW": 2.4, "conductivity_at_300_K_with_part_of_the_scattering_W_per_m_K": {"the change of mass alone": 12.6, "the change of the bonds alone": 12.6}, "other_conductivities_W_per_m_K": {"at 200 K": {"pure": 22.4, "with_defects": 21.2}, "at 400 K": {"pure": 9.29, "with_defects": 9.1}, "at 600 K": {"pure": 6.12, "with_defects": 6.05}, "with boundaries that limit free paths to 20 nm, at 300 K": {"pure": 3.85, "with_defects": 3.74}, "with boundaries that limit free paths to 100 nm, at 300 K": {"pure": 6.41, "with_defects": 6.19}, "with boundaries that limit free paths to 1000 nm, at 300 K": {"pure": 10.1, "with_defects": 9.8}}, "below_which_half_of_the_heat_is_carried_by_relaxation_times_at_300_K": {"frequency_THz": {"pure": 1.6}, "free_path_nm": {"pure": 140}}, "mean_scattering_rates_of_phonons_at_300_K_per_ns": {"0.5 THz": {"by_the_defects": 0.0061, "by_their_mass_alone": 0.0041, "by_their_bonds_alone": 0.0019, "in_the_pure_crystal": 4.0}, "1 THz": {"by_the_defects": 0.096, "by_their_mass_alone": 0.062, "by_their_bonds_alone": 0.031, "in_the_pure_crystal": 14}, "1.5 THz": {"by_the_defects": 0.5, "by_their_mass_alone": 0.32, "by_their_bonds_alone": 0.17, "in_the_pure_crystal": 30}, "2 THz": {"by_the_defects": 1.7, "by_their_mass_alone": 1.1, "by_their_bonds_alone": 0.65, "in_the_pure_crystal": 52}, "3 THz": {"by_the_defects": 16, "by_their_mass_alone": 10, "by_their_bonds_alone": 16, "in_the_pure_crystal": 110}, "4 THz": {"by_the_defects": 17, "by_their_mass_alone": 23, "by_their_bonds_alone": 29, "in_the_pure_crystal": 190}}}, "lowest_resonance": {"frequency_THz": 3.7}, "the_guest's_neighbours": [{"to": "6 O", "distance_Å": 2.08, "stretching_constant_eV_per_Å2": 1.2}], "In's_neighbours_in_the_pure_crystal": [{"to": "6 O", "distance_Å": 2.19, "stretching_constant_eV_per_Å2": 4.3}], "principal_stiffnesses_against_moving_that_atom_alone_eV_per_Å2": {"Fe": [7.7, 12.1, 12.1], "In in the pure crystal": [10.5, 19.1, 19.1]}}, "HSE06": {"mean_conductivity_at_300_K_W_per_m_K": {"pure": 12.3, "1e17 per cm³": 12.3, "1e18 per cm³": 12.3, "1e19 per cm³": 12.3, "1e20 per cm³": 12.0, "1e21 per cm³": 10.2}, "defects_per_cm3_that_lower_it_by": {"a tenth": 4.7e+20, "half": "over 1e21"}, "with_1e20_defects_per_cm3": {"fall_at_300_K_percent": 2.6, "added_thermal_resistivity_at_300_K_m_K_per_kW": 2.2, "conductivity_at_300_K_with_part_of_the_scattering_W_per_m_K": {"the change of mass alone": 12.0, "the change of the bonds alone": 12.1}, "other_conductivities_W_per_m_K": {"at 200 K": {"pure": 21.1, "with_defects": 20.2}, "at 400 K": {"pure": 8.93, "with_defects": 8.77}, "at 600 K": {"pure": 5.99, "with_defects": 5.93}, "with boundaries that limit free paths to 20 nm, at 300 K": {"pure": 3.85, "with_defects": 3.75}, "with boundaries that limit free paths to 100 nm, at 300 K": {"pure": 6.29, "with_defects": 6.09}, "with boundaries that limit free paths to 1000 nm, at 300 K": {"pure": 9.77, "with_defects": 9.48}}, "below_which_half_of_the_heat_is_carried_by_relaxation_times_at_300_K": {"frequency_THz": {"pure": 1.6}, "free_path_nm": {"pure": 130}}, "mean_scattering_rates_of_phonons_at_300_K_per_ns": {"0.5 THz": {"by_the_defects": 0.005, "by_their_mass_alone": 0.0038, "by_their_bonds_alone": 0.0012, "in_the_pure_crystal": 4.2}, "1 THz": {"by_the_defects": 0.08, "by_their_mass_alone": 0.059, "by_their_bonds_alone": 0.02, "in_the_pure_crystal": 14}, "1.5 THz": {"by_the_defects": 0.42, "by_their_mass_alone": 0.29, "by_their_bonds_alone": 0.11, "in_the_pure_crystal": 32}, "2 THz": {"by_the_defects": 1.4, "by_their_mass_alone": 0.98, "by_their_bonds_alone": 0.44, "in_the_pure_crystal": 55}, "3 THz": {"by_the_defects": 15, "by_their_mass_alone": 9.6, "by_their_bonds_alone": 6.6, "in_the_pure_crystal": 120}, "4 THz": {"by_the_defects": 21, "by_their_mass_alone": 23, "by_their_bonds_alone": 23, "in_the_pure_crystal": 210}}}, "lowest_resonance": {"frequency_THz": 3.9}, "the_guest's_neighbours": [{"to": "6 O", "distance_Å": 2.08, "stretching_constant_eV_per_Å2": 1.2}], "In's_neighbours_in_the_pure_crystal": [{"to": "6 O", "distance_Å": 2.18, "stretching_constant_eV_per_Å2": 4.2}], "principal_stiffnesses_against_moving_that_atom_alone_eV_per_Å2": {"Fe": [8.6, 13.0, 13.0], "In in the pure crystal": [10.6, 19.2, 19.2]}}, "PBEsol": {"mean_conductivity_at_300_K_W_per_m_K": {"pure": 12.2, "1e17 per cm³": 12.2, "1e18 per cm³": 12.2, "1e19 per cm³": 12.2, "1e20 per cm³": 11.8, "1e21 per cm³": 9.86}, "defects_per_cm3_that_lower_it_by": {"a tenth": 4.1e+20, "half": "over 1e21"}, "with_1e20_defects_per_cm3": {"fall_at_300_K_percent": 3.0, "added_thermal_resistivity_at_300_K_m_K_per_kW": 2.5, "conductivity_at_300_K_with_part_of_the_scattering_W_per_m_K": {"the change of mass alone": 11.9, "the change of the bonds alone": 11.8}, "other_conductivities_W_per_m_K": {"at 200 K": {"pure": 21.1, "with_defects": 20.0}, "at 400 K": {"pure": 8.81, "with_defects": 8.63}, "at 600 K": {"pure": 5.85, "with_defects": 5.78}, "with boundaries that limit free paths to 20 nm, at 300 K": {"pure": 3.67, "with_defects": 3.57}, "with boundaries that limit free paths to 100 nm, at 300 K": {"pure": 6.1, "with_defects": 5.9}, "with boundaries that limit free paths to 1000 nm, at 300 K": {"pure": 9.62, "with_defects": 9.3}}, "below_which_half_of_the_heat_is_carried_by_relaxation_times_at_300_K": {"frequency_THz": {"pure": 1.5}, "free_path_nm": {"pure": 130}}, "mean_scattering_rates_of_phonons_at_300_K_per_ns": {"0.5 THz": {"by_the_defects": 0.0075, "by_their_mass_alone": 0.0044, "by_their_bonds_alone": 0.0031, "in_the_pure_crystal": 4.2}, "1 THz": {"by_the_defects": 0.12, "by_their_mass_alone": 0.068, "by_their_bonds_alone": 0.049, "in_the_pure_crystal": 14}, "1.5 THz": {"by_the_defects": 0.6, "by_their_mass_alone": 0.35, "by_their_bonds_alone": 0.26, "in_the_pure_crystal": 31}, "2 THz": {"by_the_defects": 1.9, "by_their_mass_alone": 1.2, "by_their_bonds_alone": 1.1, "in_the_pure_crystal": 56}, "3 THz": {"by_the_defects": 15, "by_their_mass_alone": 11, "by_their_bonds_alone": 29, "in_the_pure_crystal": 120}, "4 THz": {"by_the_defects": 12, "by_their_mass_alone": 24, "by_their_bonds_alone": 37, "in_the_pure_crystal": 190}}}, "lowest_resonance": "none up to 4.6 THz, below which over 90% of the pure crystal's heat is carried", "the_guest's_neighbours": [{"to": "6 O", "distance_Å": 2.07, "stretching_constant_eV_per_Å2": 1.0}], "In's_neighbours_in_the_pure_crystal": [{"to": "6 O", "distance_Å": 2.19, "stretching_constant_eV_per_Å2": 4.2}], "principal_stiffnesses_against_moving_that_atom_alone_eV_per_Å2": {"Fe": [6.2, 10.6, 10.6], "In in the pure crystal": [9.8, 18.2, 18.2]}}}, "agreement": "At 300 K, 1e20 of these defects per cm³ lower the mean conductivity by 3% in r²SCAN, 2.6% in HSE06 and 3% in PBEsol. So the methods agree closely on the added resistivity, whose largest value is 1.14 times the smallest. Beside that of the In that it replaces, the guest's mean stiffness is 34% lower in r²SCAN, 29% lower in HSE06 and 40% lower in PBEsol. In r²SCAN and PBEsol the changes of mass and of the bonds scatter about equally; in HSE06 the change of mass alone scatters more than that of the bonds. The lowest resonance is at 3.7 THz in r²SCAN and 3.9 THz in HSE06, but PBEsol has none in the range that was searched.", "structure": {"host": {"cell_in_Å": {"r²SCAN": {"a": 10.176}, "HSE06": {"a": 10.151}, "PBEsol": {"a": 10.17}}, "sites_in_r²SCAN": [["In", "8a", 0.0, 0.0, 0.0], ["In", "24d", 0.2838, 0.0, 0.25], ["O", "48e", 0.0954, 0.1402, 0.6321]], "starting_structure": "a measured one from the Crystallography Open Database"}, "the_guest's_place_in_r²SCAN_as_fractions_of_the_cell": [0.0, 0.0, 0.0], "nearby_atoms_in_r²SCAN_in_Å_from_the_guest_with_x_along_a_and_y_in_the_plane_of_a_and_b": [["Fe", 0.0, 0.0, 0.0], ["O", 0.88, -1.36, -1.3], ["O", -1.3, 0.88, -1.36], ["O", -1.36, -1.3, 0.88], ["O", -0.88, 1.36, 1.3], ["O", 1.3, -0.88, 1.36], ["O", 1.36, 1.3, -0.88], ["In", 2.17, 0.02, -2.51], ["In", -2.17, -0.02, 2.51], ["In", -2.51, 2.17, 0.02], ["In", 2.51, -2.17, -0.02], ["In", 0.02, -2.51, 2.17], ["In", -0.02, 2.51, -2.17]]}, "notes": {"on all the methods": ["These values are for this defect alone, spread at random, with no clusters or precipitates. The higher concentrations may be far more than the crystal can dissolve.", "Scattering by the defect's spin, or by its hopping between equivalent distortions, is left out.", "Spin–orbit coupling is left out.", "In r²SCAN, the added resistivity at 1e20 per cm³ changes by 2.9% without the finest mesh of wavevectors, by relaxation times, and by 1.9% if the second neighbours' own force constants come from the strain alone.", "The pure crystal's own force constants and scattering rates were calculated once beforehand, in 3,267 core-hours, which the runs below leave out."]}, "run_times": ["r²SCAN relaxation in VASP, 2 runs (80 to 160 atoms): 611 to 3,390 s each on 32 vCPUs (AMD EPYC).", "r²SCAN force constants in VASP, 4 runs (80 to 160 atoms): 918 to 7,256 s each on 32 vCPUs (AMD EPYC).", "the change in the force constants, and the supercell's stability, 4 runs: 2 s each on 4 vCPUs (AMD EPYC, Intel Xeon).", "the T-matrix, and the Boltzmann equation in phono3py, 3 runs: 252 to 375 s each on 16 vCPUs (AMD EPYC, Intel Xeon).", "the scattering's phase shifts, for any resonances, 3 runs: 111 to 131 s each on 16 vCPUs (AMD EPYC).", "HSE06 relaxation in VASP (80 atoms): 1,774 s on 32 vCPUs (Intel Xeon).", "HSE06 single point, with the orbitals' phases, in VASP (80 atoms): 5,636 s on 32 vCPUs (AMD EPYC).", "HSE06 force constants in VASP, 2 runs (80 atoms): 13,460 to 13,600 s each on 32 vCPUs (AMD EPYC, Intel Xeon).", "PBEsol relaxation in VASP (80 atoms): 392 s on 16 vCPUs (Intel Xeon).", "PBEsol force constants in VASP (80 atoms): 1,606 s on 16 vCPUs (AMD EPYC)."]}